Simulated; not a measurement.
{"formula": "K3Sr2RhO6", "space_group": "C2/m", "property": "orbital make-up of the electronic states", "method": {"name": "r²SCAN, with Löwdin's projections of the states", "program": "our DFT code", "known_error": "In our tests on 61 crystals, our DFT code and VASP agreed within 0.05 eV on a centre and 1 point on a share nine times in ten, but another choice of orbitals often changes a share by 10 to 60% of itself, and typically moves a centre by 0.1 eV, or by 0.3 for an early metal's d and 0.7 for a metal's p."}, "notes": ["Our DFT code projects the states on free atoms' orbitals, made orthogonal by Löwdin's method, and our own script averages over energy, so counts and shares are approximate.", "A shell's centre is the mean energy of the middle 80% of its filled states, over all its element's atoms, and its marks are the means around their 10% and 90% points. Its count includes its share of the bonds, so a formally empty shell has one too.", "What a shell has below the lowest energy that is counted, as in the 2s bands of N, O and F, is left out, so its count can be short.", "Energies are from the valence-band top, and states are counted down to −12 eV, or −17 for K 3p. A shell may have gaps between its marks, so its centre is a mean and needn't be a level. Weight in a distant band can pull a mark far out, and the centre too.", "The shares of the highest filled and the lowest empty state are means over any states that are degenerate with them. Those within 0.3 eV can differ, since a flatter band nearby can outweigh that state.", "The rest of the states lies in shells that aren't named, such as most elements' outer s, or in no orbital, as between the atoms. Most metals' empty p shells aren't projected on, so their neighbours' counts and shares take in part of that weight.", "The empty d shell of Sr is projected on for the shares, and not for the counts.", "The d shell of Sr is wide enough to take in part of the neighbours' states, so its weight in the filled states can be too high.", "The remaining notes are on the crystal's structure and ground state.", "r²SCAN can choose the wrong magnetic order, or give one to a crystal that really has none."], "caution": "The crystal's structure or ground state is in some doubt; see the notes after the results.", "values": {"filled_shells": {"K 3p": {"electrons_per_atom": 5.9, "centre_eV": -13.5, "lower_mark_eV": -13.9, "upper_mark_eV": -13.2}, "Rh 4d": {"electrons_per_atom": 6.7, "centre_eV": -4.01, "lower_mark_eV": -5.4, "upper_mark_eV": -0.5}, "O 2p": {"electrons_per_atom": 5.1, "centre_eV": -2.26, "lower_mark_eV": -4.5, "upper_mark_eV": -1.0}}, "shares_within_0.3_eV_of_the_valence_band_top_percent": {"O 2p": 48, "Rh 4d": 45, "Sr 4d": 3, "the rest": 5}, "shares_within_0.3_eV_of_the_conduction_band_bottom_percent": {"Rh 4d": 51, "O 2p": 43, "Sr 4d": 2, "the rest": 4}, "shares_of_the_highest_filled_state_percent": {"O 2p": 51, "Rh 4d": 43, "Sr 4d": 2, "the rest": 4}, "shares_of_the_lowest_empty_state_percent": {"Rh 4d": 53, "O 2p": 40, "Sr 4d": 3, "the rest": 4}}, "structure": {"cell": {"a": 6.034, "b": 10.476, "c": 6.404, "beta": 108.2}, "sites": [["K", "2a", 0, 0, 0], ["K", "4g", 0, 0.3361, 0], ["Sr", "4h", 0, 0.1684, 0.5], ["Rh", "2d", 0, 0.5, 0.5], ["O", "4i", 0.2943, 0, 0.6833], ["O", "8j", 0.205, 0.3598, 0.6929]], "relaxed_in": "r²SCAN", "starting_structure": "a calculated one from the Alexandria database"}, "ground_state": {"method": "r²SCAN", "program": "our DFT code", "energy_above_hull_meV_per_atom": 15, "magnetic_order": "antiferromagnetic"}, "notes_on_the_results": {"notes": ["The highest energy at which K 3p holds most of the states is −13.11 eV, and the next band begins 7.45 eV above that.", "The remaining notes are on the crystal's structure and ground state.", "Without a U, the gap in r²SCAN of a compound with moments on an open d shell can be several times too narrow.", "The ground state leaves out spin–orbit coupling, which is strong on Rh, and can change or remove the moments, and with them the order and any gap."]}, "run_times": {"this_property": ["Our DFT code, r²SCAN single point with density of states, 2 runs (24 atoms, 108 k-points, 605-point k-mesh for the density of states, spin-polarised): 3.0 to 4.0 min each on 16 vCPUs (Intel Xeon).", "Of these, the runs added for the analysis of the shells (methods run: r²SCAN) used 65 vCPU-minutes.", "Of these, the runs added for the analysis of the band edges (methods run: r²SCAN) used 49 vCPU-minutes.", "A calculation may also rest on runs that weren't added for it."]}}